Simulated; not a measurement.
{"material": "amorphous SiO₂/largely crystalline HfO₂ with an oxide layer of 50% Po and 50% Ta", "family": "dipole layers between amorphous silica and largely crystalline hafnia", "design": {"dopant": "Po", "codopant": "Ta", "share": 50}, "added_cations_1e14_per_cm2": {"Po": 3.63, "Ta": 3.63}, "method": "Learned potentials made this structure. NEP89 quenched the two films, and PET-MAD relaxed them, and then, with every mass set to 25 u, melted the middle of the stack at 5000 K, held it at 3200 K for 4.5 ps, cooled it to 1400 K in 9 ps and then to 100 K, and relaxed it. r²SCAN at 500 eV (PAW, Γ point, dipole correction) then relaxed it for up to 12 steps, towards 0.12 eV/Å. Atoms tagged 0 stayed where the potentials put them, and those tagged 2 moved as one body. The undoped stacks' and crystalline oxides' values were calculated beforehand in the DFT code, with the same PAW files. A threshold shift is the vacuum step of a blank, which is the same stack with a layer of HfO₂, less this stack's.", "check_against_measurements": "This method missed its check: for six elements, differences between mean shifts were 0.32 V off, where 0.25 was allowed and predicting no change gives 0.44. That supports a large change's direction, and not its size. The other quantities are unchecked. No measured shift was compared for Po.", "limits": "There is no silicon channel, gate metal or fixed charge, and the layer was put at the interface by hand. The potentials have no explicit long-range electrostatics. PET-MAD's energies favour large dipoles more than r²SCAN's do, so it probably exaggerates differences between layers. The slab's free faces can set its gap. The melt's height is fixed by an assumed volume for each oxide, which the added thickness mostly repeats.", "note": "This is one small glass. Its step scatters from glass to glass by 0.6 to 1.2 V, depending on the layer, so only the mean of many is a prediction. A state's shares are as the DFT code divides it among the atoms, and another division would give other shares.", "zero_of_the_shifts": "The blank only adds HfO₂ to HfO₂, which should shift nothing, yet its vacuum step lies 0.26 ± 0.05 V from that of the stack with no layer, for an unknown cause. So the zero of these shifts is unsure by about that much, and those from the blank were mostly more negative than the measured ones.", "threshold_shift_of_all_cells_V": {"mean": -0.796, "standard_error": 0.076, "cells": 125, "mean_from_the_stack_with_no_layer": -0.512}, "r2SCAN": {"vacuum_step_hafnia_less_silica_eV": -0.345, "slab_gap_eV": 3.244, "highest_filled_state_shares": {"Si": 0.0, "O": 0.95, "Hf": 0.04, "Po": 0.0, "Ta": 0.01}, "lowest_empty_state_shares": {"Si": 0.01, "O": 0.47, "Hf": 0.02, "Po": 0.47, "Ta": 0.03}, "threshold_shift_V": -1.198, "largest_force_left_eV_per_angstrom": 0.094, "dopants": {"Po": {"effective_coordination_number": 3.34, "oxygen_bond_angstrom": 2.049, "share_of_its_oxygens_on_Si": 0.25, "share_of_its_oxygens_on_Hf": 0.5}, "Ta": {"effective_coordination_number": 5.11, "oxygen_bond_angstrom": 1.955, "share_of_its_oxygens_on_Si": 0.09, "share_of_its_oxygens_on_Hf": 0.77}}, "Si_O_Si_bridges": 44, "oxygens_on_one_Si": 8, "O_O_bonds": 0}, "structure_from_the_learned_potentials": {"cell_angstrom": [10.5, 10.5, 30.0], "elements": "Si O Si Si Si O O O O Si O O Si O O O O O Si O O Si O O Si Si O Si O Si O O O O Si O O Si O Si O O O Si Si O Si Si Si O Si O O O Si O O O O O O O O Si O O O O O Si O O Hf O Hf O O O O O O Hf O O O Hf Hf O Hf O O Hf Hf Hf O O Hf O Hf O O Hf Hf Hf O Hf O O O Hf O O Hf Hf Hf O O O O O O Hf O O Hf O O O O O O O O O O Hf O O Hf Hf O O O O O O O Po O Po Po O O Po O Ta O O O Ta Ta O O O O O O O O Ta", "tags": "00001001110001000001110011011001110110111000011011000011100110111100100022121212221221212222211121112112212222112212212112211122222111111211111111111111111111111111111111", "positions_angstrom": [[8.664, 9.329, 6.43], [10.185, 8.838, 6.369], [7.684, 6.596, 6.283], [7.259, 2.282, 8.709], [7.87, 8.778, 11.945], [2.057, 10.131, 6.351], [5.978, 1.662, 7.915], [0.976, 3.293, 12.542], [4.099, 4.021, 16.105], [2.813, 2.391, 9.236], [9.453, 3.037, 5.436], [3.985, 9.291, 7.826], [4.941, 5.082, 6.456], [10.031, 10.013, 9.797], [10.035, 4.465, 7.685], [1.264, 8.725, 8.415], [8.048, 9.364, 7.95], [1.68, 3.224, 8.482], [7.469, 8.053, 8.749], [4.207, 0.095, 12.767], [3.516, 7.408, 9.721], [2.966, 0.84, 13.505], [6.226, 5.941, 5.94], [8.746, 0.332, 5.82], [5.261, 4.414, 9.419], [2.817, 7.688, 11.163], [8.416, 2.32, 7.594], [9.09, 0.577, 10.598], [4.167, 3.212, 9.512], [5.539, 1.998, 6.369], [4.389, 0.881, 6.099], [2.027, 6.344, 11.588], [10.405, 7.38, 10.334], [7.851, 1.306, 9.852], [3.386, 0.126, 7.14], [2.286, 2.036, 10.705], [0.438, 4.869, 10.132], [2.026, 5.938, 6.304], [8.468, 10.282, 11.836], [4.852, 9.338, 11.999], [6.763, 3.704, 9.327], [6.88, 1.986, 5.446], [7.811, 8.13, 5.682], [4.512, 8.522, 9.127], [0.859, 4.606, 8.599], [10.115, 1.727, 11.053], [1.049, 1.908, 11.733], [1.22, 8.806, 6.793], [0.448, 6.099, 11.196], [5.205, 5.211, 10.812], [9.922, 4.499, 6.056], [8.8, 5.603, 5.661], [1.813, 5.718, 7.904], [5.887, 7.891, 8.609], [3.233, 10.393, 16.325], [10.209, 5.81, 12.587], [3.88, 8.058, 12.303], [4.932, 5.23, 8.06], [3.539, 5.602, 5.838], [1.788, 8.943, 10.948], [1.548, 0.725, 12.699], [0.9, 5.006, 5.54], [4.815, 9.558, 10.373], [0.58, 8.796, 9.862], [7.799, 8.141, 10.38], [8.754, 8.052, 13.092], [4.967, 3.49, 6.145], [1.839, 7.519, 6.05], [2.524, 0.223, 14.92], [8.409, 1.913, 6.022], [7.998, 6.759, 7.897], [3.024, 1.074, 8.384], [6.193, 5.252, 23.038], [7.304, 3.502, 22.748], [9.932, 0.092, 20.447], [10.026, 10.5, 22.55], [8.742, 5.073, 20.465], [7.635, 1.753, 24.562], [6.074, 1.707, 20.925], [4.826, 1.749, 24.514], [10.025, 3.495, 22.546], [3.528, 10.499, 24.137], [5.444, 8.774, 20.896], [2.056, 10.498, 22.745], [7.306, 0.004, 22.748], [9.84, 7.442, 14.715], [0.941, 1.749, 23.027], [8.406, 7.165, 19.011], [0.943, 8.749, 23.03], [2.384, 8.75, 24.559], [2.383, 1.752, 24.553], [8.78, 3.499, 24.135], [0.942, 5.248, 23.028], [10.007, 3.418, 20.226], [0.628, 1.753, 20.884], [9.477, 8.455, 16.322], [6.193, 8.753, 23.036], [3.461, 5.166, 20.711], [9.809, 6.85, 20.403], [5.662, 6.554, 18.771], [4.777, 0.002, 22.554], [2.016, 5.388, 19.254], [4.683, 6.871, 20.485], [8.78, 0.002, 24.137], [7.637, 5.25, 24.564], [5.804, 4.954, 15.544], [10.078, 1.75, 24.506], [4.827, 5.251, 24.512], [2.055, 6.999, 22.746], [6.19, 1.752, 23.037], [0.61, 6.941, 18.896], [0.723, 3.833, 18.714], [3.529, 6.998, 24.138], [3.526, 3.499, 24.137], [7.108, 1.684, 19.053], [10.023, 6.998, 22.546], [4.826, 8.749, 24.509], [0.486, 8.73, 20.874], [2.384, 5.249, 24.558], [2.976, 9.796, 19.954], [5.549, 0.3, 18.881], [8.782, 7.0, 24.138], [7.636, 8.756, 24.563], [2.144, 5.626, 17.074], [4.6, 3.453, 20.404], [0.722, 5.266, 20.893], [4.775, 7.0, 22.553], [10.078, 5.247, 24.503], [4.775, 3.5, 22.554], [2.056, 3.501, 22.741], [10.078, 8.745, 24.506], [6.066, 3.454, 18.97], [2.452, 9.22, 17.137], [3.09, 7.237, 19.28], [9.521, 5.523, 15.183], [1.653, 8.731, 18.921], [8.719, 1.776, 20.242], [7.305, 7.003, 22.753], [8.576, 3.951, 16.406], [7.246, 5.316, 19.049], [8.03, 0.475, 17.619], [8.271, 9.634, 19.845], [4.102, 5.46, 13.967], [6.037, 5.273, 20.899], [6.968, 3.331, 15.585], [6.971, 8.476, 17.055], [3.311, 1.24, 17.248], [3.789, 4.054, 12.525], [8.679, 3.639, 13.093], [7.22, 4.829, 12.282], [5.028, 8.296, 17.41], [5.754, 3.465, 12.81], [1.385, 7.358, 14.814], [2.507, 3.115, 16.99], [10.081, 3.004, 15.339], [10.373, 4.134, 13.889], [3.319, 3.76, 18.714], [7.224, 5.457, 16.939], [4.539, 6.8, 16.009], [8.522, 9.205, 17.929], [4.557, 0.135, 20.467], [4.702, 9.794, 15.979], [10.469, 9.87, 18.571], [6.336, 8.939, 12.459], [3.418, 2.386, 13.729], [1.669, 4.7, 14.567], [3.587, 1.762, 20.632], [6.842, 5.768, 13.98], [8.512, 3.509, 18.347], [2.665, 6.09, 15.36]]}, "structure_after_r2SCAN": {"cell_angstrom": [10.5, 10.5, 30.0], "elements": "Si O Si Si Si O O O O Si O O Si O O O O O Si O O Si O O Si Si O Si O Si O O O O Si O O Si O Si O O O Si Si O Si Si Si O Si O O O Si O O O O O O O O Si O O O O O Si O O Hf O Hf O O O O O O Hf O O O Hf Hf O Hf O O Hf Hf Hf O O Hf O Hf O O Hf Hf Hf O Hf O O O Hf O O Hf Hf Hf O O O O O O Hf O O Hf O O O O O O O O O O Hf O O Hf Hf O O O O O O O Po O Po Po O O Po O Ta O O O Ta Ta O O O O O O O O Ta", "tags": "00001001110001000001110011011001110110111000011011000011100110111100100022121212221221212222211121112112212222112212212112211122222111111211111111111111111111111111111111", "positions_angstrom": [[8.664, 9.329, 6.43], [10.185, 8.838, 6.369], [7.684, 6.596, 6.283], [7.259, 2.282, 8.709], [7.839, 8.811, 11.927], [2.057, 10.131, 6.351], [5.978, 1.662, 7.915], [0.879, 3.292, 12.478], [3.924, 4.108, 15.961], [2.82, 2.395, 9.229], [9.453, 3.037, 5.436], [3.985, 9.291, 7.826], [4.941, 5.082, 6.456], [10.008, 9.987, 9.769], [10.035, 4.465, 7.685], [1.264, 8.725, 8.415], [8.048, 9.364, 7.95], [1.68, 3.224, 8.482], [7.469, 8.053, 8.749], [4.131, 0.111, 12.707], [3.509, 7.408, 9.71], [2.877, 0.843, 13.43], [6.226, 5.941, 5.94], [8.746, 0.332, 5.82], [5.262, 4.414, 9.413], [2.804, 7.679, 11.152], [8.416, 2.32, 7.594], [9.075, 0.568, 10.556], [4.18, 3.201, 9.494], [5.539, 1.998, 6.369], [4.389, 0.881, 6.099], [2.006, 6.336, 11.564], [10.386, 7.367, 10.304], [7.811, 1.272, 9.832], [3.386, 0.126, 7.14], [2.291, 2.074, 10.702], [0.424, 4.864, 10.122], [2.026, 5.938, 6.304], [8.479, 10.299, 11.821], [4.821, 9.357, 11.984], [6.769, 3.707, 9.322], [6.88, 1.986, 5.446], [7.811, 8.13, 5.682], [4.512, 8.522, 9.127], [0.859, 4.606, 8.599], [10.104, 1.744, 10.91], [1.0, 1.926, 11.664], [1.22, 8.806, 6.793], [0.424, 6.095, 11.181], [5.179, 5.227, 10.786], [9.922, 4.499, 6.056], [8.8, 5.603, 5.661], [1.813, 5.718, 7.904], [5.887, 7.891, 8.609], [3.118, 10.412, 16.235], [10.155, 5.819, 12.554], [3.877, 8.055, 12.28], [4.932, 5.23, 8.06], [3.539, 5.602, 5.838], [1.765, 8.927, 10.945], [1.463, 0.718, 12.611], [0.9, 5.006, 5.54], [4.798, 9.569, 10.356], [0.565, 8.782, 9.855], [7.777, 8.156, 10.372], [8.707, 8.035, 13.034], [4.967, 3.49, 6.145], [1.839, 7.519, 6.05], [2.4, 0.23, 14.829], [8.409, 1.913, 6.022], [7.998, 6.759, 7.897], [3.024, 1.074, 8.384], [5.976, 5.222, 22.885], [7.087, 3.473, 22.594], [9.762, 0.078, 20.312], [9.808, 10.47, 22.397], [8.554, 5.054, 20.322], [7.418, 1.724, 24.408], [5.876, 1.668, 20.756], [4.609, 1.72, 24.36], [9.808, 3.466, 22.393], [3.311, 10.47, 23.984], [5.252, 8.749, 20.735], [1.839, 10.469, 22.592], [7.089, -0.025, 22.595], [9.794, 7.424, 14.646], [0.724, 1.72, 22.874], [8.23, 7.146, 18.876], [0.726, 8.72, 22.876], [2.167, 8.721, 24.406], [2.166, 1.722, 24.4], [8.563, 3.47, 23.982], [0.725, 5.219, 22.875], [9.813, 3.391, 20.057], [0.428, 1.735, 20.723], [9.403, 8.428, 16.227], [5.976, 8.724, 22.883], [3.265, 5.147, 20.57], [9.63, 6.834, 20.259], [5.506, 6.591, 18.631], [4.56, -0.027, 22.401], [1.833, 5.371, 19.119], [4.487, 6.846, 20.339], [8.563, -0.028, 23.984], [7.42, 5.221, 24.411], [5.692, 4.973, 15.453], [9.861, 1.721, 24.353], [4.61, 5.221, 24.359], [1.838, 6.97, 22.593], [5.973, 1.723, 22.884], [0.43, 6.918, 18.745], [0.565, 3.795, 18.54], [3.312, 6.969, 23.985], [3.309, 3.47, 23.984], [6.915, 1.653, 18.905], [9.806, 6.969, 22.393], [4.609, 8.72, 24.356], [0.316, 8.701, 20.71], [2.166, 5.22, 24.405], [2.801, 9.77, 19.801], [5.38, 0.222, 18.726], [8.565, 6.97, 23.984], [7.419, 8.726, 24.41], [1.989, 5.643, 16.95], [4.403, 3.431, 20.253], [0.521, 5.234, 20.728], [4.558, 6.97, 22.4], [9.861, 5.218, 24.35], [4.558, 3.47, 22.401], [1.838, 3.472, 22.588], [9.861, 8.715, 24.352], [5.888, 3.426, 18.812], [2.349, 9.224, 17.033], [2.922, 7.222, 19.118], [9.439, 5.513, 15.125], [1.479, 8.7, 18.778], [8.526, 1.738, 20.085], [7.088, 6.974, 22.6], [8.449, 3.94, 16.321], [7.061, 5.309, 18.94], [7.885, 0.467, 17.482], [8.117, 9.587, 19.703], [4.05, 5.482, 13.842], [5.834, 5.246, 20.736], [6.841, 3.344, 15.474], [6.854, 8.48, 16.895], [3.144, 1.28, 17.124], [3.758, 4.042, 12.484], [8.608, 3.636, 13.028], [7.171, 4.842, 12.263], [4.935, 8.353, 17.32], [5.716, 3.482, 12.762], [1.335, 7.358, 14.703], [2.357, 3.131, 16.844], [10.012, 3.011, 15.3], [10.315, 4.137, 13.855], [3.163, 3.771, 18.546], [7.106, 5.454, 16.83], [4.418, 6.846, 15.916], [8.395, 9.2, 17.805], [4.372, 0.114, 20.328], [4.594, 9.845, 15.898], [10.318, 9.879, 18.421], [6.313, 9.004, 12.442], [3.331, 2.389, 13.649], [1.616, 4.685, 14.445], [3.391, 1.744, 20.457], [6.775, 5.815, 13.918], [8.362, 3.476, 18.238], [2.611, 6.097, 15.283]]}, "run_times": ["melt and quench of 2 cells with the learned potential PET-MAD, 64 runs (170 atoms): 2,126 to 9,686 s each on 4 vCPUs (AMD EPYC, Intel Xeon).", "r²SCAN relaxation, 126 runs (170 atoms): 477 to 2,727 s each on 16 vCPUs (AMD EPYC, Intel Xeon).", "HSE06 single point, 4 runs (170 atoms): 732 to 1,342 s each on 16 vCPUs (AMD EPYC, Intel Xeon)."]}